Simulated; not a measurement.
{"fragment": "AlH3I", "formula": "AlH3I", "face": "Cu(111)", "about": "Part of a network of reactions for the thermal atomic layer deposition of Cu on itself. The slab was cut from the crystal at rev-vdW-DF2's lattice (a = 3.608 Å), and is 6.2 Å thick, with its lowest 50% of atoms held. In rev-vdW-DF2's tests of this slab with Cl, CO and an adatom, a finer k-mesh than the energies' moved an energy of adsorption by up to 0.02 eV (1.4%), a wider cell (where the site was the same) by 0.03 eV (2.2%), and more held layers by 0.04 eV (3.0%), where the percentages are of those energies' mean size.", "method": "Plane-wave PAW DFT. rev-vdW-DF2 made the structures and vibrations, from starts that learned potentials proposed, and r²SCAN+rVV10, optB88-vdW and RPBE are single points on those structures. optB88-vdW is close kin to rev-vdW-DF2, so their agreement shows little, and RPBE has no dispersion, so it binds large fragments too weakly. A star marks what is adsorbed. Each fragment is alone in its cell on a clean face, where a film that grows is crowded and rough. Energies are electronic, with no zero-point energy unless they say so. The slab is Cu64, with its lowest 32 atoms held, in a cell of 0.90 nm² by 22.5 Å, with a dipole correction. Its k-mesh is 2×2 shifted for structures and 4×4 shifted for energies, which are extrapolated from a Gaussian smearing of 0.2 eV. Each energy had a search for lower electronic states. rev-vdW-DF2's also tested for a magnet, and the other methods have spin only where it found one. Free molecules and solids were relaxed in rev-vdW-DF2 too, in cells and meshes of their own, and each method has one cutoff for them and the slab. Atoms count as bonded within 1.22 times the sum of their covalent radii plus 0.1 Å, and hollows of different stacking aren't told apart. Wavenumbers are with the slab held still, so by the reduced mass the stretch of a bond to one of its atoms is too low, by up to about half where that atom is much the lighter.", "search": "The learned potential PET-MAD relaxed 40 starts, which were made by docking it at random sites. It then tried 16 changes to the lowest. Another learned potential relaxed 96 more starts. DFT relaxed 3 of the proposed structures.", "known_errors": ["Against 9 binding energies of H, O and small molecules on Ru, Rh and Ir, derived from measurements, the mean absolute error was 0.33 eV (29% of the mean size) in rev-vdW-DF2, 0.49 (43%) in r²SCAN+rVV10, 0.33 (29%) in optB88-vdW and 0.29 (25%) in RPBE. In rev-vdW-DF2, all of them were too strong. RPBE's error is mostly that of NH₃ and two alkanes, which it binds too weakly or not at all. In rev-vdW-DF2, 7 differences between them of over 0.2 eV (0.61 on average) were 25% off, and 100% had the right sign. So rev-vdW-DF2 missed our pass mark (0.2 eV and 25%, with differences under 50% off and 85% right in sign). Trends between faces are barely tested. No measured case had a halogen, a precursor or a large ligand, or was on Mo or a compound.", "In all 26 whole reactions that were checked against tabulated enthalpies (of metal halides, carbonyls and RuO₄), all four methods put the way from the gaseous precursor to the film too far uphill, by a mean 1.6 to 1.9 eV a molecule (47% to 57% of the mean size). Their spread doesn't show this error, and how it's shared among the steps is unknown.", "A random 75 early fragments were searched again, about three times as hard and from another seed. In rev-vdW-DF2 that found a state over 0.1 eV lower (3% of a mean formation energy) in 6 of them, by at most 0.8 eV. The larger ones among them had had about 50 to 65 starts on PET-MAD, where later ones have 112."], "first_starts_that_became_something_else_on_PET-MAD": {"AlH2I* + H*": 32, "AlH3* + I*": 2, "AlHI* + 2 H*": 2}, "formation_energy_eV": {"reaction": "Al(solid) + HI(g) + H2(g) → AlH3I*", "rev-vdW-DF2": -2.0, "r²SCAN+rVV10": -2.56, "optB88-vdW": -2.05, "RPBE": -1.0, "range": "1.56 eV, 82% of their mean size (0.56 eV without RPBE)", "signs": "agree"}, "in_rev-vdW-DF2": {"bonded": "Al to 3 Cu; H to 1 Cu; H to 3 Cu; I to 3 Cu", "bonds_to_the_slab_Å": {"Al1–Cu(s)": [2.42, 2.58, 2.64], "H2–Cu(s)": [1.64], "H4–Cu(s)": [1.76, 1.79, 1.83], "I5–Cu(s)": [2.83, 2.86, 2.95]}, "own_bonds_Å": {"Al1–H2": 1.76, "Al1–H3": 1.58, "Al1–I5": 2.79}, "bader_charge_e": -0.04, "bader_charges_e": {"Al1": 2.01, "H2": -0.53, "H3": -0.67, "H4": -0.4, "I5": -0.44}, "work_function_eV": {"clean": 5.02, "with_it": 4.81}, "d_band_centre_of_the_bonded_atoms_when_clean_eV": -2.44, "largest_move_of_a_slab_atom_Å": 0.12, "wavenumbers_cm-1": "28 40 64 150 170 233 395 437 484 623 704 957 1082 1322 1901", "poses_and_their_eV_above_it_on_the_structures_mesh": [["Al to 3 Cu; H to 1 Cu; H to 3 Cu; I to 3 Cu", 0.0], ["Al to 3 Cu; H to 1 Cu (×2); I to 3 Cu", 0.01]], "structure_Å": "Al1 0.00 0.00 2.07; H2 0.10 1.70 1.61; H3 -0.65 -0.29 3.48; H4 -0.01 -1.80 1.05; I5 2.74 -0.23 2.49; Cu(s) -1.22 -1.02 0.05; Cu(s) 1.32 -1.05 0.04; Cu(s) 0.03 1.30 0.03; Cu(s) 0.05 -3.27 0.02; Cu(s) 3.90 -1.03 0.03; Cu(s) 2.64 1.21 0.02"}, "doubts": ["Some of these results are doubtful; see the notes after them."], "notes_on_the_results": {"doubts": ["In DFT 1 of its 3 starts didn't stay whole, and the lowest of those became AlH2I* + H*, so this minimum may be a high and short-lived one, whose energy is no guide to how strongly the face binds it."]}, "run_times": ["a search for a fragment's poses with the learned potential PET-MAD (69 atoms): 166 s on 16 vCPUs (AMD EPYC).", "relaxations with a learned potential, and not DFT (69 atoms): 15 s on one shared H100.", "rev-vdW-DF2 relaxation of a slab, 4 runs (64 to 69 atoms): 33 to 859 s each on 16 vCPUs (AMD EPYC, Intel Xeon).", "rev-vdW-DF2 single point on a slab, with a search for lower electronic states, 3 runs (64 to 69 atoms): 61 to 382 s each on 16 vCPUs (AMD EPYC, Intel Xeon).", "r²SCAN+rVV10 single point on a slab, with a search for lower electronic states, 2 runs (64 to 69 atoms): 156 to 247 s each on 16 vCPUs (AMD EPYC, Intel Xeon).", "optB88-vdW single point on a slab, with a search for lower electronic states, 2 runs (64 to 69 atoms): 51 to 90 s each on 16 vCPUs (AMD EPYC).", "RPBE single point on a slab, with a search for lower electronic states, 2 runs (64 to 69 atoms): 42 to 51 s each on 16 vCPUs (AMD EPYC).", "rev-vdW-DF2 force constants of an adsorbate by finite differences in the DFT code (69 atoms): 997 s on 16 vCPUs (Intel Xeon)."]}